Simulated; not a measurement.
{"formula": "Sr6P2ON", "space_group": "C2/m", "property": "Bader charges", "method": {"name": "r²SCAN+rVV10, with Bader's analysis of the density", "program": "our DFT code", "known_error": "In our tests on over 100 crystals, our DFT code's and VASP's mean charges of an element differed by 0.01 e in the median, and by about 0.3 e at most, in perchlorates, where our DFT code's match a calculation with all the electrons."}, "notes": ["A Bader charge is not an oxidation state: in a salt it's usually smaller, and in an alloy it also counts how the atoms share the space.", "Our own script averages the atoms' charges, and gives any maximum of the density on a bond between two like atoms of a non-metal or metalloid to those atoms.", "Electrons between the atoms, as in an electride, count as an atom's unless the density has a maximum there."], "structure": {"cell": {"a": 12.19, "b": 7.04, "c": 7.07, "beta": 125.34}, "sites": [["Sr", "4i", 0.2515, 0, 0.3288], ["Sr", "8j", 0.0417, 0.2511, 0.7899], ["P", "4i", 0.2508, 0, 0.7606], ["O", "2a", 0, 0, 0], ["N", "2d", 0, 0.5, 0.5]], "relaxed_in": "r²SCAN+rVV10", "starting_structure": "a calculated one from the Alexandria database"}, "values": {"mean_charges_e": {"Sr": 1.33, "P": -2.2, "O": -1.55, "N": -2.01}, "mean_basin_volumes_Å3": {"Sr": 20.3, "P": 45.1, "O": 16.5, "N": 19.1}}, "ground_state": {"method": "r²SCAN+rVV10", "program": "our DFT code", "energy_above_hull_meV_per_atom": 107, "magnetic_order": "none"}, "run_times": {"this_property": ["Our DFT code, r²SCAN+rVV10 single point with Bader charges (10 atoms, 7×7×7 k-mesh): 21 s on 16 vCPUs (Intel Xeon)."]}}